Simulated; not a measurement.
{"formula": "Ca2YGaTe5", "space_group": "Cmc2_1", "property": "surface energy and band edges", "of": {"face": "(1 0 0)", "termination": "Ca0.5Y0.5Te1.5 (out of Ca2YGaTe5), with Ca1.5Y0.5GaTe3.5 (out of Ca2YGaTe5) at 2.12 Å and Ca2YGaTe5 at 4.25 Å beneath it as cut"}, "method": {"name": "r²SCAN+rVV10 on a slab", "program": "dft"}, "notes": ["The cut isn't flat, but goes round some atoms.", "The cut breaks 9.1 Ca–Te (3.19 to 3.47 Å), 3.0 Y–Te (3.01 to 3.10 Å) and 1.5 Ga–Te (2.65 Å) bonds per nm², for the two new faces together.", "The slab is bare and stoichiometric. A learned potential (PET-OMat) chose its cut and starting positions, from which r²SCAN+rVV10 relaxed it, with its middle held.", "The values leave out spin–orbit coupling.", "The remaining notes are on the crystal's structure and ground state.", "Without spin–orbit coupling, a narrow gap in r²SCAN+rVV10 of a compound of Sb, Te, Hg or Tl can be too wide as well as too narrow.", "With spin–orbit coupling a gap in r²SCAN+rVV10 is usually too narrow, so it needn't be nearer the real one than the gap without."], "caution": "Some of these results are doubtful; see the notes after them.", "structure": {"cell": {"a": 4.25, "b": 19.561, "c": 13.412}, "sites": [["Ca", "4a", 0, 0.1188, 0], ["Ca", "4a", 0, 0.1238, 0.3533], ["Y", "4a", 0, 0.2031, 0.6539], ["Ga", "4a", 0, 0.4416, 0.2454], ["Te", "4a", 0, 0.0417, 0.6297], ["Te", "4a", 0, 0.2933, 0.9949], ["Te", "4a", 0, 0.3151, 0.32], ["Te", "4a", 0, 0.3569, 0.6736], ["Te", "4a", 0, 0.4964, 0.9129]], "relaxed_in": "r²SCAN+rVV10", "starting_structure": "a calculated one from the Alexandria database", "slab": {"atoms": 144, "thickness_A": 17.0, "surface_cell": {"a": 13.41, "b": 19.56, "gamma": 90.0}}}, "values": {"surface_energy_J_per_m2": null, "ionisation_energy_eV": null, "electron_affinity_eV": null}, "ground_state": {"method": "r²SCAN+rVV10", "program": "dft", "energy_above_hull_meV_per_atom": 52, "magnetic_order": "none"}, "notes_on_the_results": {"notes": ["More than 3.5 Å below the face, neighbouring atoms move 1.0 Å against each other as the slab relaxes, so it may no longer be a piece of this crystal. So its figures are unreliable, and none is given as a value."], "on_the_method": {"known_error": "None applies, since it gives no value."}}, "run_times": {"this_property": ["The learned potential PET-OMat, first guess at the structure, which DFT may not use (18 atoms): 9 s on 4 vCPUs (AMD EPYC).", "The learned potential PET-OMat, screening and relaxations of candidate slabs, 5 runs (at most 128 atoms): from 45 s (1 face) to 6.9 min (15 faces) on 16 vCPUs, summing to 12 min.", "r²SCAN+rVV10 relaxation in a fixed cell, 6 runs (cell with vacuum): from 74 s (90 atoms, 2 k-points, 6 steps) to 17 min (144 atoms, 4 k-points, 9 steps) on 16 vCPUs, summing to 34 min.", "r²SCAN+rVV10 single point, 25 runs: from 19 s (18 atoms, 96 k-points) to 19 min (108 atoms, 18 k-points, cell with vacuum) on 16 vCPUs, summing to 1.7 h.", "r²SCAN+rVV10 single point, 3 runs (18 atoms): from 56 s (20 k-points) to 76 s (40 k-points) on 4 vCPUs (Intel Xeon), summing to 3.4 min.", "r²SCAN+rVV10 single point with band energies, 3 runs (cell with vacuum): from 7.7 min (54 atoms, 21 k-points, bands at 21 k-points) to 21 min (144 atoms, 6 k-points, bands at 9 k-points) on 16 vCPUs, summing to 40 min.", "r²SCAN+rVV10 single point with band energies, 2 runs (18 atoms, bands at 1 k-point): 49 s (20 k-points) and 72 s (40 k-points) on 4 vCPUs (Intel Xeon).", "HSE06 single point with band energies (18 atoms, 24 k-points, bands at 1 k-point): 35 s on 32 vCPUs (Intel Xeon).", "HSE06 single point, 2 runs (cell with vacuum): 5.0 min (36 atoms, 8 k-points) and 7.8 min (90 atoms, 2 k-points) on 16 vCPUs (Intel Xeon).", "Together these used 55 vCPU-hours.", "These runs were for 9 cuts of its faces together."]}}